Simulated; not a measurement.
{"formula": "LaAg4In8", "space_group": "I4/mmm", "property": "orbital make-up of the electronic states", "method": {"name": "r²SCAN, with Löwdin's projections of the states", "program": "our DFT code", "known_error": "In our tests on 61 crystals, our DFT code and VASP agreed within 0.05 eV on a centre and 1 point on a share nine times in ten, but another choice of orbitals often changes a share by 10 to 60% of itself, and typically moves a centre by 0.1 eV, or by 0.3 for an early metal's d and 0.7 for a metal's p."}, "notes": ["Our DFT code projects the states on free atoms' orbitals, made orthogonal by Löwdin's method, and our own script averages over energy, so counts and shares are approximate.", "A shell's centre is the mean energy of the middle 80% of its filled states, over all its element's atoms, and its marks are the means around their 10% and 90% points. Its count includes its share of the bonds, so a formally empty shell has one too.", "Energies are from the Fermi level, and states are counted down to −12 eV, or −17 for La 5d, In 5s and In 5p. A shell may have gaps between its marks, so its centre is a mean and needn't be a level. Weight in a distant band can pull a mark far out, and the centre too.", "Densities of states are of both spins, and are converged to about 5%, except beside narrow peaks and in dips. Those at the Fermi level are averaged over about 0.1 eV, so beside a steep edge they take in its tail.", "The rest of the states lies in shells that aren't named, such as most elements' outer s, or in no orbital, as between the atoms. Most metals' empty p shells aren't projected on, so their neighbours' counts and shares take in part of that weight.", "The d shell of La is wide enough to take in part of the neighbours' states, so its weight in the filled states and at the Fermi level can be too high.", "The f shell of La is empty in the free atom, so its count is mixed in from other states, and its weight in the filled states and at the Fermi level depends much on the projection.", "These states are calculated without spin–orbit coupling, which would split In 5p."], "structure": {"cell": {"a": 9.979, "c": 5.942}, "sites": [["La", "2a", 0, 0, 0], ["Ag", "8f", 0.25, 0.25, 0.25], ["In", "8i", 0.3458, 0, 0], ["In", "8j", 0.2849, 0.5, 0]], "relaxed_in": "r²SCAN", "starting_structure": "a calculated one from the Alexandria database"}, "values": {"filled_shells": {"La 5d": {"electrons_per_atom": 2.3, "centre_eV": -2.22, "lower_mark_eV": -6.4, "upper_mark_eV": -0.4}, "La 4f": {"electrons_per_atom": 0.2, "centre_eV": -1.03, "lower_mark_eV": -4.2, "upper_mark_eV": -0.1}, "Ag 4d": {"electrons_per_atom": 9.8, "centre_eV": -5.5, "lower_mark_eV": -6.4, "upper_mark_eV": -4.5}, "In 5s": {"electrons_per_atom": 1.2, "centre_eV": -5.61, "lower_mark_eV": -8.9, "upper_mark_eV": -1.3}, "In 5p": {"electrons_per_atom": 2.1, "centre_eV": -3.58, "lower_mark_eV": -7.6, "upper_mark_eV": -0.8}}, "states_at_the_fermi_level_per_eV_per_atom": 0.36, "mean_states_per_eV_per_atom_in_ranges_from_the_fermi_level": {"−1.5 to 0 eV": 0.34, "−0.3 to 0 eV": 0.34, "0 to 0.3 eV": 0.33, "0 to 1.5 eV": 0.58}, "shares_at_the_fermi_level_percent": {"In 5p": 45, "In 5s": 22, "La 5d": 15, "Ag 4d": 5, "La 4f": 4, "the rest": 9}, "states_at_the_fermi_level_per_eV_per_atom_of_its_element": {"La 5d": 0.69, "La 4f": 0.2, "Ag 4d": 0.054, "In 5s": 0.13, "In 5p": 0.26}}, "ground_state": {"method": "r²SCAN", "program": "our DFT code", "energy_above_hull_meV_per_atom": 36, "magnetic_order": "none"}, "notes_on_the_results": {"notes": ["Within 1.5 eV of the Fermi level the density of states, per eV and atom and averaged over about 0.1 eV, is highest (2.14) at the upper end of that range. Within 1.5 eV of the Fermi level it is lowest (0.29) at −0.90 eV."]}, "run_times": {"this_property": ["Our DFT code, r²SCAN single point with density of states (13 atoms, 7×7×7 k-mesh, 13×13×13 k-mesh for the density of states): 39 s on 16 vCPUs (AMD EPYC)."]}}